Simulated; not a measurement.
{"formula": "La5RuGe2", "space_group": "Pbam", "property": "plasma frequency and Fermi velocity", "method": {"name": "r²SCAN", "program": "The DFT code and BoltzTraP2 26.3.1", "known_error": "In our tests on 28 metals, its plasma frequencies missed the measured ones by 13% in the median and were mostly too high, most of all in the magnets Fe and FeSn, at 1.7 and 2.6 times the measured."}, "notes": ["BoltzTraP2 interpolated the bands from 224 irreducible k-points. The sums over the Fermi surface are at 300 K, without spin–orbit coupling. The plasma frequency is Drude's, unscreened. All electrons are taken to have one mean free path λ, which isn't calculated. Correlations that make electrons heavier are left out."], "caution": "The crystal's structure or ground state is in some doubt; see the notes after the results.", "structure": {"cell": {"a": 8.138, "b": 12.182, "c": 4.663}, "sites": [["La", "2a", 0, 0, 0], ["La", "4g", 0.1344, 0.2973, 0], ["La", "4h", 0.1959, 0.5707, 0.5], ["Ru", "2c", 0, 0.5, 0], ["Ge", "4h", 0.0817, 0.8307, 0.5]], "relaxed_in": "r²SCAN", "starting_structure": "a calculated one from the Alexandria database"}, "values": {"plasma_frequency_eV": 2.07, "rms_fermi_velocity_1e5_m_per_s": 2.32, "resistivity_times_mean_free_path_1e-16_ohm_m2": 29.0, "lowest_plasma_frequency_eV": 1.92, "highest_plasma_frequency_eV": 2.29, "resistivity_times_mean_free_path_along_best_axis_1e-16_ohm_m2": 23.4, "resistivity_times_mean_free_path_along_worst_axis_1e-16_ohm_m2": 33.0}, "ground_state": {"method": "r²SCAN", "program": "dft", "energy_above_hull_meV_per_atom": 11, "magnetic_order": "none"}, "notes_on_the_results": {"notes": ["The plasma frequency is 2.29 eV along c, 1.97 along b and 1.92 along a, with a root mean square of 2.07. On their own k-mesh, these sums have 0.88 states per eV and atom at the Fermi level.", "The resistivity times λ is 23.4 × 10⁻¹⁶ Ω m² along c, 32.7 along b and 33.0 along a, with a harmonic mean of 29.0.", "The remaining notes are on the crystal's structure and ground state.", "The crystal lies 11 meV per atom above another structure of this formula, one built by analogy with a form of Ce₅RuGe₂, in space group Pnma."]}, "run_times": {"this_property": ["r²SCAN single point with band energies, 5 runs (16 atoms, 120 k-points): from 21 s (bands at 40 k-points) to 67 s (bands at 320 k-points) on 16 vCPUs (AMD EPYC), summing to 3.6 min.", "BoltzTraP2, band interpolation and Boltzmann transport, 3 runs (16 atoms, 8 bands): from 3 s (40 irreducible k-points) to 3 s (224 irreducible k-points) on 4 vCPUs (AMD EPYC), summing to 9 s.", "Together these used 59 vCPU-minutes."]}}